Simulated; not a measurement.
{"formula": "Ta2Te", "space_group": "P4/nmm", "property": "vacancy", "of": {"defect": "Ta vacancy", "site": ["Ta", "2c", 0.25, 0.25, 0.7891], "charge": 0}, "method": {"name": "r²SCAN+rVV10 supercell, relaxed in a fixed cell", "program": "dft", "known_error": "In 25 pure metals the vacancy's energy was 0.3 eV from the measured one on average and up to 1.1 eV off; no alloy or metallic compound was checked, and of magnetic compounds only two oxides, whose O vacancies were 0.3 and 0.9 eV too high."}, "notes": ["It is in a supercell of 48 atoms that repeats every 9.8 Å.", "In the compound the chemical potential of Ta is at most its element's, and wherever it is lower, the vacancy costs less by as much.", "An element's sites are numbered in the order in which the structure lists them.", "The values leave out spin–orbit coupling."], "values": {"formation_energy_with_its_atom_put_in_its_element_eV": 1.34, "the_same_with_no_atom_moved_eV": 1.68, "element_as": "bcc Ta (space group Im-3m)", "change_of_net_moment_muB": 0.0}, "structure": {"origin_choice": 2, "cell": {"a": 3.447, "c": 10.876}, "sites": [["Ta", "2c", 0.25, 0.25, 0.0704], ["Ta", "2c", 0.25, 0.25, 0.7891], ["Te", "2c", 0.25, 0.25, 0.3513]], "relaxed_in": "r²SCAN+rVV10", "starting_structure": "a calculated one, made by putting other elements into a structure from the Materials Project or the Crystallography Open Database and relaxing it with the learned potential PET-OMat"}, "ground_state": {"method": "r²SCAN+rVV10", "program": "dft", "energy_above_hull_meV_per_atom": 2, "magnetic_order": "none"}, "notes_on_the_results": {"notes": ["Of the sites that DFT relaxed, the cheapest is Ta2.", "Relaxing moves the nearest atoms: 9 Ta by 0.01 Å inwards on average; 4 Te by 0.06 Å inwards.", "A learned potential (PET-OMat) gave DFT its first guess, and found no other low minimum by pushing the atoms around this vacancy. A further site was relaxed only with that potential, which puts Ta1 higher, though it can misrank them."]}, "run_times": {"this_property": ["The learned potential PET-OMat, relaxations of a supercell with a vacancy (47 atoms, 2 defect positions): 20 s on 16 vCPUs (AMD EPYC).", "r²SCAN+rVV10 relaxation in a fixed cell (47 atoms, 3×3×3 k-mesh, 5 steps): 5 s on one H100 GPU.", "r²SCAN+rVV10 relaxation in a fixed cell (48 atoms, 3×3×3 k-mesh, 5 steps): 59 s on 4 vCPUs (AMD EPYC 9R45).", "r²SCAN+rVV10 single point, 2 runs (47 atoms, 3×3×3 k-mesh, spin-polarised): 90 s to 2.4 min each on 16 vCPUs.", "r²SCAN+rVV10 single point, 3 runs: from 6 s (6 atoms, 216 k-points) to 65 s (47 atoms, 3×3×3 k-mesh) on 4 vCPUs, summing to 81 s.", "r²SCAN+rVV10 single point (47 atoms, 150 k-points): 5 s on one H100 GPU.", "Together these used 76 vCPU-minutes and 10 s of an H100.", "Its runs, timed or not, include those on the perfect crystal, but not any shared ones behind its element's energy."]}}